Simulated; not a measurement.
{"what": "The passage of one HF molecule from the gas through monolayer 1H-MoS₂ with one Mo vacancy.", "series": ["Gases through monolayer 1H-MoS₂ with one Mo vacancy (the gas changes)", "HF through openings in monolayer 1H-MoS₂ (the opening changes)", "HF through sheets with one metal vacancy (the sheet changes)"], "method": "Plane-wave PAW DFT in VASP 6.6.1, with Gaussian smearing of 0.01 eV, and a correction of the energy for the cell's dipole. Structures, and every value that names no other method, are from r²SCAN+rVV10 on Γ alone, at its own lattice constant. Structures, paths and vibrations are on quicker settings (450 eV, coarser grids and softer datasets), and the values under energies are single points at 500 eV. At each minimum and top the next lower total moment was tried too. So was the next higher, if the free guest and the empty sheet have that much, if moments were opposed, or if the gap for turning a spin was under 1.2 eV. Where a low-lying state had two or more unpaired electrons on separate atoms, one start with those opposed was tried as well. The values of HSE06+D3(BJ), rev-vdW-DF2, RPBE+D3(0) are single points at those structures, from r²SCAN+rVV10's lowest spin state and any of another total within 0.4 eV, and not their own minima or saddles. D3 is added by the library dftd3, with no three-body term. Each value under energies includes the change that r²SCAN+rVV10 gave on a shifted 2×2 k-mesh. The periodic cell is neutral, with one guest, and the sheet free-standing, with no substrate or field. Spin is collinear, with no spin–orbit coupling. Energies are static, with no zero-point or thermal terms, except where they say so.", "search": "The learned potential PET-MAD-S 1.6 proposed the structures. It relaxed the gas from 36 random places and turns within the sheet, each at a fixed height and within 2.0 Å of the defect's middle, and from ten above it. From 1 of the lowest of those in which the gas and the sheet stayed whole, it pulled the gas out to both sides, which gave no whole way through. For its well, r²SCAN+rVV10 also relaxed the gas from just over that middle, in two turns. Minima were relaxed in r²SCAN+rVV10 with every atom free and the cell fixed. No way was tried on which the gas comes out in pieces or changes atoms with the sheet, and reactions weren't searched for, so a lower route or minimum may exist.", "lab_check": "This kind missed four of its five marks against measurements, in r²SCAN+rVV10, one of them only for want of two rates. The barriers out of bilayer silica's cage for Ar, Kr and Xe are 1% under, 11% over and 22% over those that we infer from release temperatures on Ru (Zhong et al., Adv. Funct. Mater. 29, 1806583), so their rise from Ar to Xe is 57% too steep. Ten wells on graphene are 19% deeper in all than values scaled from graphite's, and neon's twice as deep. Three wells' heights are within 4%. Of twelve measured limits on rates through perfect sheets, ten are met, and for two we have no rate. We found no measured barrier for a known vacancy, boundary or hole, so those are unchecked.", "known_errors": "The search can miss a lower path or minimum. Eight random cases were searched again, harder and from another seed: seven gave the same within 2 meV, and one a top 16% higher. In cells 1.8 times as large, three cases on graphene and h-BN had tops and wells within 7%. The other functionals are at the main one's lattice constant, so part of their spread is strain. In graphene and h-BN, RPBE gains about 0.8 eV for each Å by which the sheet's bonds lengthen in all, which can be most of a low barrier, and rev-vdW-DF2 a third of that. On the chalcogenides that turns the relaxations' noise into up to 0.01 eV, or all of helium's well. ", "definitions": "Energies count from the free, relaxed gas and the empty sheet, unless they say otherwise. The path runs from above the sheet to below it. A height is that of the gas's centre of mass over the sheet's middle plane, as that lies about the opening. A well is a minimum in which the gas is whole, and none of its atoms lies within 1.2 times their covalent radii's sum of one of the sheet's. A minimum that fails that test counts as bonded, but for a noble gas's. The energy that is simply called the well's is that of the lowest before the path's first hump, or where the faces are alike, of any deeper one after its last, whose mirror image would come first. One within the opening is any between the first and last humps, and can lie outside the sheet. The contacts are the shortest, and the tightest for the atoms' covalent radii, and needn't be whole shells. An element's widening is the mean move, away from the gas and within the sheet's plane, of its atom that is nearest to the gas and any up to 0.3 Å further. A tilt is the angle of the line from its F to its H from the upward normal.", "empty_sheet": {"cell": "Mo26S54", "lattice_constant_A": 3.176, "faces_are_alike": true, "widest_straight_channel_radius_to_the_nuclei_A": 1.91, "cell_moment_muB": 0, "gap_between_the_cells_levels_at_Γ_eV": {"r²SCAN+rVV10": 0.5, "HSE06+D3(BJ)": 0.9}, "about": "It was relaxed from the lowest form that an earlier search, in our DFT code, had found from starts near the plain cut. One whose atoms have hopped to other sites could be lower.", "largest_move_as_the_opening_relaxed_A": 0.08}, "free_gas": {"bonds_A": ["F–H 0.928"], "moment_muB": 0}, "outcome": "There is no barrier to give, as the learned potential found no way on which the gas came through whole and left the sheet's atoms in their places. DFT didn't test that.", "energies": {"well_over_the_free_gas_eV": {"r²SCAN+rVV10": -0.281, "HSE06+D3(BJ)": -0.289, "rev-vdW-DF2": -0.262, "RPBE+D3(0)": -0.26}}, "agreement": {"well_over_the_free_gas": "The 4 functionals span 0.029 eV (10% of r²SCAN+rVV10's value), and agree on the sign."}, "well": {"height_A": 4.26, "from_the_axis_A": 3.53, "tilt_degrees": 145, "own_bonds_A": ["F–H 0.951"], "closest_contacts_A": ["H to S 2.12"], "bader_charge_e": -0.06, "largest_move_of_a_sheet_atom_A": 0.18, "cell_moment_muB": 0, "gap_between_the_cells_levels_at_Γ_eV": {"r²SCAN+rVV10": 0.49, "HSE06+D3(BJ)": 0.89}}, "structures": {"about": "Cartesian positions in Å, from r²SCAN+rVV10, of the guest and then of 24 of the sheet's atoms about its way.", "cell": [[14.29, 8.25, 0.0], [-14.29, 8.25, 0.0], [0.0, 0.0, 17.0]], "empty": ["Mo 4.79 -2.77 0.00", "Mo 3.17 -0.05 0.00", "S 4.79 -0.93 1.55", "S 4.79 -0.93 -1.55", "S 1.66 -0.96 1.57", "S 1.66 -0.96 -1.57", "Mo -1.54 2.77 0.00", "S 0.00 1.91 1.57", "S 0.00 1.92 -1.57", "Mo 1.54 2.77 0.00", "S 3.14 1.81 1.55", "S 3.14 1.81 -1.55", "Mo 4.74 2.74 0.00", "Mo 0.00 -5.47 0.00", "Mo -1.63 -2.72 0.00", "S 0.00 -3.62 1.55", "S 0.00 -3.62 -1.55", "Mo 3.19 -5.51 0.00", "Mo 1.63 -2.72 0.00", "S 3.20 -3.69 1.55", "S 3.20 -3.69 -1.55", "Mo -3.17 -0.05 0.00", "S -1.66 -0.96 1.57", "S -1.66 -0.96 -1.57"], "well": ["F 3.05 -1.82 4.31", "H 2.60 -1.53 3.53", "Mo 4.79 -2.77 0.02", "Mo 3.18 -0.04 0.06", "S 4.82 -0.94 1.58", "S 4.77 -0.92 -1.52", "S 1.71 -0.99 1.68", "S 1.57 -0.90 -1.43", "Mo -1.54 2.77 -0.06", "S 0.01 1.88 1.52", "S 0.00 1.94 -1.62", "Mo 1.55 2.77 0.01", "S 3.14 1.83 1.58", "S 3.14 1.80 -1.52", "Mo 4.74 2.74 0.01", "Mo 0.00 -5.48 0.01", "Mo -1.63 -2.73 0.01", "S -0.01 -3.63 1.58", "S 0.01 -3.61 -1.52", "Mo 3.19 -5.51 0.01", "Mo 1.63 -2.73 0.06", "S 3.22 -3.70 1.58", "S 3.19 -3.67 -1.53", "Mo -3.17 -0.05 -0.06", "S -1.62 -0.94 1.52", "S -1.69 -0.98 -1.62"]}, "run_times": ["r²SCAN+rVV10 relaxations of the perfect sheet's unit in VASP, at eight lattice constants (3 atoms): 1,317 s on 8 vCPUs (AMD EPYC).", "r²SCAN+rVV10 relaxation in VASP, with any trials of other spin states, 5 runs (80 to 82 atoms): 3,840 to 16,192 s each on 32 vCPUs (AMD EPYC, Intel Xeon).", "r²SCAN+rVV10 relaxation in VASP, with any trials of other spin states (2 atoms): 159 s on 8 vCPUs (Intel Xeon).", "a search for resting places and paths, by the learned potential PET-MAD-S 1.6 (82 atoms): 555 s on 8 vCPUs (AMD EPYC).", "single points in VASP, with any trials of other spin states, by r²SCAN+rVV10, rev-vdW-DF2, RPBE+D3(0), 2 runs (80 to 82 atoms): 8,354 to 9,576 s each on 16 vCPUs (AMD EPYC, Intel Xeon).", "single points in VASP, with any trials of other spin states, by r²SCAN+rVV10, HSE06+D3(BJ), 2 runs (80 to 82 atoms): 8,046 to 9,183 s each on 32 vCPUs (Intel Xeon).", "the guest's vibrations by finite differences, in r²SCAN+rVV10, in VASP (2 atoms): 469 s on 8 vCPUs (AMD EPYC).", "single points in VASP, with any trials of other spin states, by r²SCAN+rVV10, rev-vdW-DF2, RPBE+D3(0) (2 atoms): 498 s on 8 vCPUs (AMD EPYC).", "single points in VASP, with any trials of other spin states, by r²SCAN+rVV10, HSE06+D3(BJ) (2 atoms): 190 s on 8 vCPUs (AMD EPYC).", "single points in VASP, with any trials of other spin states, by r²SCAN+rVV10 (2 atoms): 62 s on 8 vCPUs (AMD EPYC)."]}